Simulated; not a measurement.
{"formula": "Ca4Hg3Cd", "space_group": "R-3m", "property": "relaxed structure and formation energy", "method": {"name": "r²SCAN", "program": "our DFT code", "known_error": "On alloys and other crystals with few anions or none in our tests, it missed measured formation enthalpies by 0.05 eV per atom and volumes by 1.5% on average. Its competing phases and elements may have used any of our builds. Put on one zero, their energies agreed within 0.13 meV per atom in nine of ten, but about one magnetic run in fifty ended in another state."}, "notes": ["A learned potential took the relaxation's first steps, and DFT finished it. No distortion of lower symmetry was looked for, except any that an order of spins or orbitals brings, so the crystal may be unstable against one.", "The values with spin–orbit coupling rest on a further run, with no atom moved. All the others leave it out. In our tests on six compounds, our DFT code and VASP differed by 0.01 eV per atom on average in the coupling's effect on the formation energy.", "The hull is built from a list of measured and predicted phases of these elements, in the same method. Most of those were relaxed by a learned potential and then loosely by DFT, which in a few left the potential's cell as it was.", "The states at the Fermi level are averaged over about 0.1 eV.", "A label such as Ca1 counts that element's sites, in the structure's order.", "Our list of phases has no other structure of this formula, so none was compared."], "structure": {"cell": {"a": 5.327, "c": 26.14}, "sites": [["Ca", "6c", 0, 0, 0.1231], ["Ca", "6c", 0, 0, 0.3733], ["Hg", "3a", 0, 0, 0], ["Hg", "6c", 0, 0, 0.247], ["Cd", "3b", 0, 0, 0.5]], "relaxed_in": "r²SCAN", "before_relaxation": {"source": "a guess, made by putting other elements into another crystal's structure, and relaxing or resizing it with learned potentials", "space_group": "R-3m", "cell": {"a": 5.332, "c": 26.16}, "sites": [["Ca", "6c", 0, 0, 0.1238], ["Ca", "6c", 0, 0, 0.374], ["Hg", "3a", 0, 0, 0], ["Hg", "6c", 0, 0, 0.2479], ["Cd", "3b", 0, 0, 0.5]]}}, "values": {"formation_energy_eV_per_atom": -0.546, "energy_above_hull_meV_per_atom": 1, "cohesive_energy_eV_per_atom": 1.9, "band_gap_eV": 0.0, "states_at_fermi_level_per_eV_per_atom": 0.58, "unenhanced_sommerfeld_coefficient_mJ_per_K2_per_mol_of_atoms": 1.36, "density_g_per_cm3": 6.78, "volume_Å3_per_atom": 26.76, "magnetic_order": "none", "formation_energy_with_spin_orbit_eV_per_atom": -0.598, "band_gap_with_spin_orbit_eV": 0.0, "states_at_fermi_level_with_spin_orbit_per_eV_per_atom": 0.54, "dimensions_of_bonding": 3, "is_polar": false, "nearest_neighbours_Å": {"Ca–Hg": 3.22, "Ca–Cd": 3.28}, "neighbours": {"Ca1": "5 Hg (4 at 3.22 and 1 at 3.24 Å), 3 Cd at 3.28 Å and 6 Ca (3 at 3.77 and 3 at 3.83 Å)", "Ca2": "7 Hg (3 at 3.25, 1 at 3.30 and 3 at 3.31 Å), 1 Cd at 3.31 Å and 6 Ca (3 at 3.72 and 3 at 3.77 Å)", "Hg1": "8 Ca (2 at 3.22 and 6 at 3.25 Å) [cube]", "Hg2": "8 Ca at 3.22 to 3.31 Å", "Cd": "8 Ca (6 at 3.28 and 2 at 3.31 Å)"}, "shortest_distances_of_other_pairs_Å": {"Hg–Cd": 3.72, "Hg–Hg": 3.81}, "lowest_mixture_of_other_formulas": [{"formula": "Ca5Hg4Cd", "space_group": "P4/mmm", "share_of_atoms": 0.917, "formation_energy_eV_per_atom": -0.559, "structure_is_from": "Alexandria"}, {"formula": "Ca5HgCd4", "space_group": "P4/mmm", "share_of_atoms": 0.083, "formation_energy_eV_per_atom": -0.42, "structure_is_from": "Alexandria"}], "energy_above_that_mixture_meV_per_atom": 1}, "notes_on_the_results": {"notes": ["The formation energy is relative to fcc Ca, solid Hg and hcp Cd.", "The relaxed crystal is itself among the listed phases, one built by analogy with a form of LiCa₄Hg₃.", "No lower state came from starting with parallel spins."]}, "run_times": {"relaxation_and_ground_state": ["The learned potential PET-MAD, first guess at the structure, which DFT may not use (8 atoms): 24 s on 4 vCPUs (AMD EPYC).", "Our DFT code, r²SCAN single point, 5 runs (8 atoms): from 13 s (196 k-points, light settings) to 21 s (500 k-points) on 4 vCPUs (Intel Xeon), summing to 79 s.", "Our DFT code, r²SCAN relaxation (8 atoms, 196 k-points, 4 steps): 7 s on 16 vCPUs (Intel Xeon).", "Our DFT code, r²SCAN single point with band energies (8 atoms, 242 k-points, bands at 150 k-points): 12 s on 16 vCPUs (Intel Xeon).", "Our DFT code, r²SCAN single point with density of states (8 atoms, 108 k-points, 864-point k-mesh for the density of states): 25 s on 4 vCPUs (Intel Xeon).", "Our DFT code, r²SCAN+SOC single point with density of states (8 atoms, 108 k-points, 864-point k-mesh for the density of states): 25 s on 16 vCPUs (Intel Xeon).", "Together these used 20 vCPU-minutes."]}}